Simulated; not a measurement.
{"layers_of": "NiCp", "formula": "NiC5H5", "series": "Only the coverage changes.", "abbreviations": {"Cp": "cyclopentadienyl, C5H5"}, "face": "NiSi(111)", "about": "Part of a network of reactions for the thermal atomic layer deposition of NiSi on itself. The slab was cut from the crystal at rev-vdW-DF2's lattice (a = 5.156, b = 3.364, c = 5.600 Å), and is 8.2 Å thick, with its lowest 57% of atoms held and Ni and Si outermost. In rev-vdW-DF2 it had the lowest surface energy, by only 1 to 3%, of 39 endings of 9 low-index faces that aren't polar, each in its smallest cell, at chemical potentials midway between those of the film's equilibria with its two neighbouring solids. In rev-vdW-DF2's tests of this slab with Cl, CO and an adatom, a finer k-mesh than the energies' moved an energy of adsorption by up to 0.01 eV (0.8%), a wider cell (where the site was the same) by 0.009 eV (0.7%), and more held layers by 0.03 eV (2.3%), where the percentages are of those energies' mean size.", "method": "Plane-wave PAW DFT in our DFT code. rev-vdW-DF2 made the structures and vibrations, from starts that learned potentials proposed, and r²SCAN+rVV10, optB88-vdW and RPBE are single points on those structures. optB88-vdW is close kin to rev-vdW-DF2, so their agreement shows little. RPBE has no dispersion, so it binds large fragments too weakly, to the slab and to each other. A star marks what is adsorbed. Energies are electronic, with no zero-point energy unless they say so. PET-MAD ran with D3 dispersion. The slab is Ni42Si48, with its lowest 51 atoms held, in a cell of 1.16 nm² by 27.5 Å, with a dipole correction. Its k-mesh is 2×2 shifted for structures and 3×3 shifted for energies, which are extrapolated from a Gaussian smearing of 0.2 eV. Each energy had a search for lower electronic states. rev-vdW-DF2's also tested for a magnet, and the other methods have spin only where it found one. Each layer is the lowest that was found with every copy whole and touching the slab, and with no atom of the slab over about 1.8 Å from its site. It has to repeat with the cell, so an order that doesn't fit is missed. Copies may not come within bonding distance, of about 1.25 single bonds, except by metal, Si or B atoms, or as bare P. Nothing here tests a layer against breaking up, or against a compound of the film. The cell holds only a few copies, and some counts can't pack evenly in it. So where the binding jumps, and by how much, depends on the cell as well as on the ligand. ", "known_errors": ["Against 9 binding energies of H, O and small molecules on Ru, Rh and Ir, derived from measurements, the mean absolute error was 0.33 eV (29% of the mean size) in rev-vdW-DF2, 0.49 (43%) in r²SCAN+rVV10, 0.33 (29%) in optB88-vdW and 0.29 (25%) in RPBE. In rev-vdW-DF2, all of them were too strong. RPBE's error is mostly that of NH₃ and two alkanes, which it binds too weakly or not at all. In rev-vdW-DF2, 7 differences between them of over 0.2 eV (0.61 on average) were 25% off, and 100% had the right sign. So rev-vdW-DF2 missed our pass mark (0.2 eV and 25%, with differences under 50% off and 85% right in sign). Trends between faces are barely tested. No measured case had a halogen, a precursor or a large ligand, or was on Mo or a compound.", "Against the 7 densest layers seen in vacuum on Ru and Rh, the mean absolute error was 0.10 of a layer (17% of the mean size) in rev-vdW-DF2, 0.14 (23%) in r²SCAN+rVV10, 0.10 (17%) in optB88-vdW and 0.08 (14%) in RPBE. Ours end where one more molecule binds by under 30 kT, partly at assumed temperatures, and Cl's and Br's were 56% and 31% too dense in rev-vdW-DF2, though slow sticking may limit the measured ones. Against 2 measured falls of binding with coverage on Ru, the mean absolute error was 0.18 eV (41% of the mean size) in rev-vdW-DF2, 0.15 (34%) in r²SCAN+rVV10, 0.18 (40%) in optB88-vdW and 0.07 (16%) in RPBE. So rev-vdW-DF2 met our pass mark (20% in the layers, and 0.2 eV and 50% in the falls). No measured case was of a large ligand, or on Mo or a compound.", "For 42 random fragments and faces, a search twice as long from another seed differed by 0.010 eV a copy on average over 216 counts (4% of their mean change with coverage), and 0.24 at worst, where no atom of the slab had moved by over 0.8 Å. Where one had, it was 0.037 eV a copy on average over 69 counts (11% of their mean change with coverage), and 0.23 at worst.", "In 54 random cases with no spin in the narrower cells, VASP's r²SCAN+rVV10 gave the changes in a copy's mean energy with coverage within 0.011 eV of this program's on average (2.4% of their mean size), and 0.05 eV at worst."], "search": "At each count the learned potential PET-MAD began 64 to 96 relaxations, of ordered and random arrangements and of changes to the lowest. Another learned potential also ranked the lowest, with short anneals. DFT relaxed up to 5 of each count, and a lower one may exist.", "reaction": "Ni(solid) + 5 CH4(g) → Ni(Cp)* + 7.5 H2(g)", "how_to_read": "A further copy's energy is the mean for those added since the row before. Structures have z from the clean slab's highest atom, and leave out H. Distances between copies leave out H.", "clean_face_in_rev-vdW-DF2": {"sides_Å": [[12.21, 0.0], [-3.64, 9.48]], "repeats_of_its_smallest_cell": 3, "work_function_eV": 4.92, "highest_atoms_Å": "Ni -0.80 9.46 -1.69; Ni 4.48 6.30 -1.69; Ni 9.76 3.14 -1.69; Ni 3.29 2.61 -1.37; Ni 4.93 8.94 -1.37; Ni -2.00 5.78 -1.37; Si 1.27 3.45 -0.60; Si 6.56 0.29 -0.60; Si 8.20 6.61 -0.60; Ni 5.72 2.53 -0.51; Ni 7.36 8.85 -0.51; Ni 0.44 5.69 -0.52; Si 0.93 0.04 -0.30; Si 2.57 6.36 -0.30; Si 7.86 3.20 -0.30; Si 4.21 4.40 -0.20; Si 9.50 1.24 -0.20; Si -1.07 7.57 -0.20; Ni 1.14 8.19 -0.25; Ni 6.43 5.03 -0.25; Ni -0.50 1.86 -0.25; Si 4.20 0.91 0.00; Si 5.84 7.23 0.00; Si -1.08 4.07 0.00"}, "layers": [{"copies": 1, "per_nm²": 0.9, "each_further_copy_eV": {"rev-vdW-DF2": 4.06, "r²SCAN+rVV10": 4.61, "optB88-vdW": 4.07, "RPBE": 5.36, "range": "1.30 eV, 29% of their mean size (0.55 eV without RPBE)", "signs": "agree"}, "in_rev-vdW-DF2": {"copies_by_their_bonds": {"Ni to 1 Ni and 3 Si": 1}, "bonds_to_the_slab_Å": {"Ni–Ni": "2.62", "Ni–Si": "2.29 to 2.36"}, "mean_bader_charge_e": -0.25, "work_function_eV": 4.37, "largest_move_of_a_slab_atom_Å": 0.24, "structure_Å": "Ni 7.68 1.65 1.07; C 6.86 0.60 2.74; C 8.28 0.55 2.77; C 8.76 1.90 2.87; C 7.64 2.77 2.92; C 6.46 1.98 2.83"}}, {"copies": 2, "per_nm²": 1.7, "each_further_copy_eV": {"rev-vdW-DF2": 4.13, "r²SCAN+rVV10": 4.71, "optB88-vdW": 4.1, "RPBE": 5.54, "range": "1.44 eV, 31% of their mean size (0.61 eV without RPBE)", "signs": "agree"}, "mean_of_all_copies_eV": {"rev-vdW-DF2": 4.1, "r²SCAN+rVV10": 4.66, "optB88-vdW": 4.08, "RPBE": 5.45}, "in_rev-vdW-DF2": {"copies_by_their_bonds": {"Ni to 1 Ni and 3 Si": 2}, "bonds_to_the_slab_Å": {"Ni–Ni": "2.62 to 2.65", "Ni–Si": "2.29 to 2.36"}, "to_the_nearest_other_copy_Å": "4.05", "mean_bader_charge_e": -0.3, "work_function_eV": 4.14, "largest_move_of_a_slab_atom_Å": 0.24, "structure_Å": "Ni -2.90 7.97 1.08; C -1.80 8.11 2.87; C -2.85 9.08 2.94; C -4.09 8.39 2.85; C -3.81 6.99 2.75; C -2.40 6.81 2.77; Ni 2.40 4.79 1.07; C 3.58 4.67 2.81; C 2.76 5.84 2.92; C 1.40 5.42 2.90; C 1.38 3.99 2.78; C 2.73 3.53 2.74"}}, {"copies": 3, "per_nm²": 2.6, "each_further_copy_eV": {"rev-vdW-DF2": 4.18, "r²SCAN+rVV10": 4.78, "optB88-vdW": 4.12, "RPBE": 5.72, "range": "1.60 eV, 34% of their mean size (0.66 eV without RPBE)", "signs": "agree"}, "mean_of_all_copies_eV": {"rev-vdW-DF2": 4.12, "r²SCAN+rVV10": 4.7, "optB88-vdW": 4.1, "RPBE": 5.54}, "in_rev-vdW-DF2": {"copies_by_their_bonds": {"Ni to 1 Ni and 3 Si": 3}, "bonds_to_the_slab_Å": {"Ni–Ni": "2.64", "Ni–Si": "2.29 to 2.36"}, "to_the_nearest_other_copy_Å": "4.00", "mean_bader_charge_e": -0.33, "work_function_eV": 4.07, "largest_move_of_a_slab_atom_Å": 0.25, "structure_Å": "Ni 2.38 4.80 1.08; C 2.53 5.87 2.96; C 1.25 5.26 2.89; C 1.44 3.85 2.75; C 2.84 3.58 2.75; C 3.52 4.85 2.85; Ni 9.31 7.95 1.07; C 8.21 8.44 2.90; C 8.34 7.02 2.75; C 9.73 6.70 2.74; C 10.46 7.94 2.84; C 9.51 9.00 2.97; Ni 7.66 1.63 1.07; C 8.83 1.58 2.83; C 7.94 2.69 2.95; C 6.61 2.20 2.90; C 6.67 0.78 2.77; C 8.03 0.38 2.75"}}, {"copies": 4, "per_nm²": 3.5, "each_further_copy_eV": {"rev-vdW-DF2": 5.85, "r²SCAN+rVV10": 6.47, "optB88-vdW": 5.75, "RPBE": 7.63, "range": "1.88 eV, 29% of their mean size (0.72 eV without RPBE)", "signs": "agree"}, "mean_of_all_copies_eV": {"rev-vdW-DF2": 4.56, "r²SCAN+rVV10": 5.14, "optB88-vdW": 4.51, "RPBE": 6.06}, "in_rev-vdW-DF2": {"copies_by_their_bonds": {"Ni to 1 Ni and 3 Si": 4}, "bonds_to_the_slab_Å": {"Ni–Ni": "2.54 to 2.73", "Ni–Si": "2.22 to 2.43"}, "to_the_nearest_other_copy_Å": "3.11 to 3.39", "mean_bader_charge_e": -0.32, "work_function_eV": 4.32, "largest_move_of_a_slab_atom_Å": 0.31, "structure_Å": "Ni 9.59 2.69 1.28; C 8.91 3.31 3.24; C 8.18 2.18 2.76; C 9.10 1.11 2.57; C 10.40 1.58 2.94; C 10.28 2.94 3.33; Ni 3.73 7.99 0.69; C 4.51 7.35 3.50; C 3.33 7.43 2.62; C 2.53 8.53 3.16; C 3.19 9.07 4.24; C 4.42 8.34 4.45; Ni -2.90 7.86 1.12; C -1.80 7.72 2.96; C -2.88 8.61 3.22; C -4.10 7.92 2.98; C -3.78 6.59 2.59; C -2.36 6.45 2.59; Ni 3.06 2.97 1.05; C 2.92 1.70 2.76; C 1.76 2.53 2.68; C 2.19 3.89 2.78; C 3.61 3.90 2.92; C 4.06 2.55 2.92"}}, {"copies": 5, "per_nm²": 4.3, "each_further_copy_eV": {"rev-vdW-DF2": 6.63, "r²SCAN+rVV10": 7.22, "optB88-vdW": 6.55, "RPBE": 8.77, "range": "2.22 eV, 30% of their mean size (0.67 eV without RPBE)", "signs": "agree"}, "mean_of_all_copies_eV": {"rev-vdW-DF2": 4.97, "r²SCAN+rVV10": 5.56, "optB88-vdW": 4.92, "RPBE": 6.61}, "in_rev-vdW-DF2": {"copies_by_their_bonds": {"Ni to 1 Ni and 3 Si": 3, "Ni to 2 Ni and 3 Si": 1, "Ni to 2 Ni and 2 Si": 1}, "bonds_to_the_slab_Å": {"Ni–Ni": "2.58 to 2.70", "Ni–Si": "2.17 to 2.44"}, "to_the_nearest_other_copy_Å": "2.55 to 3.16", "contacts_of_bonding_length_between_copies": {"Ni–Ni": 1}, "mean_bader_charge_e": -0.35, "work_function_eV": 4.34, "largest_move_of_a_slab_atom_Å": 0.29, "structure_Å": "Ni -0.82 9.30 1.14; C 0.97 8.50 3.02; C 0.76 8.34 4.36; C 0.21 9.57 4.89; C 0.08 10.47 3.87; C 0.53 9.85 2.62; Ni 4.36 6.06 1.02; C 3.65 6.21 2.89; C 4.40 5.42 3.84; C 5.37 6.24 4.42; C 5.26 7.54 3.85; C 4.24 7.53 2.88; Ni 0.22 3.80 1.45; C -0.24 2.57 3.12; C 1.12 2.41 2.72; C 1.77 3.67 2.85; C 0.82 4.61 3.36; C -0.42 3.94 3.51; Ni 7.64 1.83 1.16; C 7.15 1.24 3.23; C 8.54 1.41 3.00; C 8.76 2.79 2.65; C 7.50 3.45 2.68; C 6.51 2.50 3.01; Ni -2.90 7.83 1.10; C -4.16 7.03 2.61; C -2.99 6.22 2.44; C -1.86 7.01 2.77; C -2.33 8.32 3.16; C -3.75 8.31 3.06"}}, {"copies": 6, "per_nm²": 5.2, "each_further_copy_eV": {"rev-vdW-DF2": 7.97, "r²SCAN+rVV10": 8.8, "optB88-vdW": 7.93, "RPBE": 9.66, "range": "1.73 eV, 20% of their mean size (0.87 eV without RPBE)", "signs": "agree"}, "mean_of_all_copies_eV": {"rev-vdW-DF2": 5.47, "r²SCAN+rVV10": 6.1, "optB88-vdW": 5.42, "RPBE": 7.11}, "in_rev-vdW-DF2": {"copies_by_their_bonds": {"Ni to 1 Ni and 3 Si": 6}, "bonds_to_the_slab_Å": {"Ni–Ni": "2.62 to 2.69", "Ni–Si": "2.23 to 2.36"}, "to_the_nearest_other_copy_Å": "2.56", "contacts_of_bonding_length_between_copies": {"Ni–Ni": 3}, "mean_bader_charge_e": -0.29, "work_function_eV": 4.63, "largest_move_of_a_slab_atom_Å": 0.28, "structure_Å": "Ni 2.32 4.66 1.10; C 3.00 4.23 3.08; C 2.12 5.36 3.17; C 0.87 4.98 2.65; C 0.97 3.61 2.25; C 2.27 3.14 2.53; Ni -2.96 7.82 1.10; C -2.28 7.39 3.08; C -3.16 8.52 3.17; C -4.41 8.15 2.65; C -4.32 6.77 2.25; C -3.01 6.30 2.53; Ni 7.61 1.50 1.10; C 8.29 1.06 3.08; C 7.40 2.20 3.17; C 6.15 1.82 2.65; C 6.25 0.45 2.25; C 7.55 -0.02 2.53; Ni 4.43 6.10 1.23; C 5.94 5.25 3.62; C 5.65 4.92 4.92; C 4.71 5.90 5.43; C 4.42 6.80 4.44; C 5.16 6.44 3.23; Ni 2.79 -0.23 1.23; C 4.30 -1.08 3.61; C 4.01 -1.40 4.91; C 3.07 -0.43 5.43; C 2.78 0.47 4.44; C 3.52 0.11 3.23; Ni -2.49 2.94 1.23; C -0.98 2.09 3.62; C -1.28 1.76 4.92; C -2.21 2.73 5.43; C -2.50 3.64 4.44; C -1.76 3.28 3.23"}}], "denser_layers": "The search stopped once further copies bound over 3.5 eV more weakly than a lone one on PET-MAD. Beyond 5 in the cell further copies bind over 3.5 eV more weakly than a lone one in rev-vdW-DF2, so those rows are forced packings. A real layer may saturate well before that.", "whether_the_methods_agree_on_further_copies": {"margin_eV": 0.05, "on_each_member's_sign": {"agree": 6, "disagree": 0}, "on_each_pair's_order": {"agree": 13, "disagree": 0, "too_close_to_tell": 2}}, "run_times": ["a search for a fragment's layers with the learned potential PET-MAD (167 atoms): 3,545 s on 16 vCPUs (AMD EPYC).", "anneals by molecular dynamics, and relaxations with a learned potential, and not DFT, 6 runs (101 to 156 atoms): 34 to 162 s each on one shared H100.", "relaxations with a learned potential, and not DFT, 6 runs (101 to 156 atoms): 1 to 2 s each on one shared H100.", "rev-vdW-DF2 relaxation of a slab in our DFT code, 24 runs (90 to 156 atoms): 40 to 997 s each on 16 vCPUs (AMD EPYC, Intel Xeon).", "rev-vdW-DF2 single point on a slab in our DFT code, with a search for lower electronic states, 8 runs (90 to 156 atoms): 25 to 467 s each on 16 vCPUs (AMD EPYC).", "r²SCAN+rVV10 single point on a slab in our DFT code, with a search for lower electronic states, 7 runs (90 to 156 atoms): 129 to 345 s each on 16 vCPUs (AMD EPYC).", "optB88-vdW single point on a slab in our DFT code, with a search for lower electronic states, 7 runs (90 to 156 atoms): 38 to 209 s each on 16 vCPUs (AMD EPYC, Intel Xeon).", "RPBE single point on a slab in our DFT code, with a search for lower electronic states, 7 runs (90 to 156 atoms): 39 to 185 s each on 16 vCPUs (AMD EPYC, Intel Xeon)."]}